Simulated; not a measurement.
{"formula": "Ca2IrAl", "space_group": "R3m", "property": "one free layer's structure and bands, and the energy to peel it off the crystal", "method": {"name": "r²SCAN+rVV10", "program": "dft", "known_error": "In our tests its exfoliation energies lay within the wide scatter of measurements for three crystals and 35% under the one measurement for a fourth, and of gapless layers only graphene has been compared, whose work function it put 0.3 eV too low."}, "notes": ["The layer's values leave out spin–orbit coupling.", "The layer was relaxed with about 14 Å of vacuum between its images, keeping its symmetry, and wasn't tested for distortions or unstable vibrations. Its cell is converged to about 0.3% by its stress, with any steps made between relaxations in fixed cells.", "The space group and the ground state are the bulk crystal's, as are the sizes of the errors in the later notes, though their warnings about the method hold for the layer too."], "caution": "Some of these results are doubtful; see the notes after them.", "structure": {"free_layer": {"layer_group_in_its_standard_setting": "p-6m2", "cell": {"a": 4.242, "b": 4.242, "gamma": 120.0}, "columns": ["element", "x", "y", "height_Å"], "atoms": [["Ca", 0.0, 0.0, -1.87], ["Ca", 0.0, 0.0, 1.87], ["Ir", 0.3333, 0.6667, 0.0], ["Al", 0.6667, 0.3333, 0.0]], "relaxed_in": "r²SCAN+rVV10"}, "bulk_crystal": {"cell": {"a": 4.201, "c": 22.257}, "sites": [["Ca", "3a", 0, 0, 0], ["Ca", "3a", 0, 0, 0.1764], ["Ir", "3a", 0, 0, 0.4211], ["Al", "3a", 0, 0, 0.755]], "relaxed_in": "r²SCAN+rVV10", "starting_structure": "a calculated one from the Alexandria database"}}, "values": {"exfoliation_energy_meV_per_Å2": 41.3, "exfoliation_energy_meV_per_atom": 158, "layer_band_gap_eV": 0.0, "layer_states_at_fermi_level_per_eV_per_atom": 0.57, "layer_work_function_eV": 2.84, "layer_magnetic_order": "none", "layer_thickness_between_outermost_nuclei_Å": 3.74, "layer_strain_when_freed_percent": 1.0, "layer_spacing_in_the_crystal_Å": 7.42, "shortest_contact_between_layers_Å": 4.25}, "ground_state": {"method": "r²SCAN+rVV10", "program": "dft", "energy_above_hull_meV_per_atom": 55, "magnetic_order": "none"}, "notes_on_the_results": {"notes": ["Those differ slightly, which adds to the error of any difference between the runs, and can by itself fail a check.", "The shortest contact between the crystal's layers is Ca–Ca, which may be partly a chemical bond, unlike those in the van der Waals crystals of our tests."]}, "run_times": {"this_property": ["r²SCAN+rVV10 single point (4 atoms, 1,521 k-points): 42 s on 4 vCPUs (AMD EPYC).", "r²SCAN+rVV10 single point (4 atoms, 1,521 k-points): 25 s on 16 vCPUs (AMD EPYC).", "r²SCAN+rVV10 single point, 4 runs (4 atoms, 169 k-points, cell with vacuum): from 14 s to 93 s (spin-polarised) on 4 vCPUs (AMD EPYC), summing to 3.4 min.", "r²SCAN+rVV10 relaxation in a fixed cell, 3 runs (4 atoms, 169 k-points, cell with vacuum): from 44 s (3 steps) to 53 s (4 steps) on 4 vCPUs (AMD EPYC), summing to 2.4 min.", "r²SCAN+rVV10 single point with band energies (4 atoms, 169 k-points, bands at 98 k-points, cell with vacuum): 28 s on 4 vCPUs (AMD EPYC).", "Together these used 34 vCPU-minutes."]}}